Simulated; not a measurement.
{"formula": "Rb2KInCl4", "space_group": "P2/m", "property": "Bader charges", "method": {"name": "r²SCAN+rVV10, with Bader's analysis of the density", "program": "our DFT code", "known_error": "In our tests on over 100 crystals, our DFT code's and VASP's mean charges of an element differed by 0.01 e in the median, and by about 0.3 e at most, in perchlorates, where our DFT code's match a calculation with all the electrons."}, "notes": ["A Bader charge is not an oxidation state: in a salt it's usually smaller, and in an alloy it also counts how the atoms share the space.", "Our own script averages the atoms' charges, and gives any maximum of the density on a bond between two like atoms of a non-metal or metalloid to those atoms.", "The remaining notes are on the crystal's structure and ground state.", "The gap of a halide in r²SCAN+rVV10 is typically 25 to 35% too narrow, by our tests."], "values": {"mean_charges_e": {"Rb": 0.85, "K": 0.86, "In": 0.77, "Cl": -0.83}, "mean_basin_volumes_Å3": {"Rb": 28.4, "K": 21.7, "In": 32.0, "Cl": 38.0}}, "structure": {"cell": {"a": 7.817, "b": 4.539, "c": 7.893, "beta": 109.44}, "sites": [["Rb", "1a", 0, 0, 0], ["Rb", "1f", 0, 0.5, 0.5], ["K", "1e", 0.5, 0.5, 0], ["In", "1g", 0.5, 0, 0.5], ["Cl", "2m", 0.2617, 0, 0.7572], ["Cl", "2n", 0.2589, 0.5, 0.2486]], "relaxed_in": "r²SCAN+rVV10", "starting_structure": "a calculated one from the Alexandria database"}, "ground_state": {"method": "r²SCAN+rVV10", "program": "our DFT code", "energy_above_hull_meV_per_atom": 56, "magnetic_order": "none"}, "run_times": {"this_property": ["Our DFT code, r²SCAN+rVV10 single point with Bader charges (8 atoms, 128 k-points): 18 s on 4 vCPUs (Intel Xeon)."]}}